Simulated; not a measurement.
{"series": "The ions of TiCp₂₋ₙ(OH)ₙ, in the gas", "what_changes": "the number of Cp ligands that OH replaces, n", "about": "These values are gathered from the members' own records, and the series may have further members that aren't given here. A pair of members is compared in the methods that have both. The methods disagree on it if two put it in opposite orders, each by more than any stated margin, and it's otherwise too close to tell if one is within that margin. Signs are counted likewise. A percentage is null where the mean size is within the margin. Agreement between methods doesn't show that they're right.", "quantities": [{"quantity": "the vertical ionisation energy, in eV", "methods_and_checks": ["Single points in PySCF, in a triple-zeta basis with diffuse functions (quadruple zeta for CCSD(T)), on ωB97X-D3(BJ) structures, with a shared spin–orbit shift and, unless the value is vertical, zero-point energy. A member may never have been made. The check that follows covers only the members that are marked as within it. On 24 measured vertical ionisation energies of transition metals' compounds (d⁰ and d¹⁰ halides and oxides, metallocenes and two carbonyls), ωB97M-V is off by a mean of 0.22 eV (2.3%), which passes the limit of 5% that was set beforehand, as do its trends."], "members": [{"member": "TiCp2", "ωB97M-V": 5.93, "PBE0-D3(BJ)": 5.88, "r²SCAN-D4": 5.9, "B2GP-PLYP-D3(BJ)": 5.78}, {"member": "TiCp(OH)", "ωB97M-V": 6.18, "PBE0-D3(BJ)": 6.18, "r²SCAN-D4": 6.21, "B2GP-PLYP-D3(BJ)": 6.15, "CCSD(T)": 6.24}], "agreement": {"margin": 0.05, "all methods": {"on_each_member's_sign": {"agree": 2, "disagree": 0}, "on_each_pair's_order": {"agree": 1, "disagree": 0}}, "PBE0-D3(BJ) against ωB97M-V": {"on_each_member's_sign": {"agree": 2, "disagree": 0}, "on_each_pair's_order": {"agree": 1, "disagree": 0}, "mean_difference": -0.025, "mean_absolute_difference_as_percent_of_the_mean_size": 0.4, "mean_absolute_difference_in_changes_between_members_as_percent_of_their_mean_size": 20.0}, "r²SCAN-D4 against ωB97M-V": {"on_each_member's_sign": {"agree": 2, "disagree": 0}, "on_each_pair's_order": {"agree": 1, "disagree": 0}, "mean_difference": 0.0, "mean_absolute_difference_as_percent_of_the_mean_size": 0.5, "mean_absolute_difference_in_changes_between_members_as_percent_of_their_mean_size": 24.0}, "B2GP-PLYP-D3(BJ) against ωB97M-V": {"on_each_member's_sign": {"agree": 2, "disagree": 0}, "on_each_pair's_order": {"agree": 1, "disagree": 0}, "mean_difference": -0.09, "mean_absolute_difference_as_percent_of_the_mean_size": 1.5, "mean_absolute_difference_in_changes_between_members_as_percent_of_their_mean_size": 48.0}}}, {"quantity": "the adiabatic ionisation energy, in eV", "methods_and_checks": ["Single points in PySCF, in a triple-zeta basis with diffuse functions (quadruple zeta for CCSD(T)), on ωB97X-D3(BJ) structures, with a shared spin–orbit shift and, unless the value is vertical, zero-point energy. A member may never have been made. Each ion has the lowest form that any start reached. Other isomers weren't searched for, and may lie lower. The check that follows covers only the members that are marked as within it. On 23 measured adiabatic ionisation energies of transition metals' compounds (small oxides, carbonyls, Cp compounds and three monofluorides), ωB97M-V is off by a mean of 0.22 eV (2.9%), which passes the limit of 5% that was set beforehand, as do its trends."], "members": [{"member": "TiCp2", "ωB97M-V": 5.84, "PBE0-D3(BJ)": 5.75, "r²SCAN-D4": 5.73, "B2GP-PLYP-D3(BJ)": 5.68}, {"member": "TiCp(OH)", "ωB97M-V": 6.08, "PBE0-D3(BJ)": 6.06, "r²SCAN-D4": 6.1, "B2GP-PLYP-D3(BJ)": 6.06, "CCSD(T)": 6.11}], "agreement": {"margin": 0.05, "all methods": {"on_each_member's_sign": {"agree": 2, "disagree": 0}, "on_each_pair's_order": {"agree": 1, "disagree": 0}}, "PBE0-D3(BJ) against ωB97M-V": {"on_each_member's_sign": {"agree": 2, "disagree": 0}, "on_each_pair's_order": {"agree": 1, "disagree": 0}, "mean_difference": -0.055, "mean_absolute_difference_as_percent_of_the_mean_size": 0.9, "mean_absolute_difference_in_changes_between_members_as_percent_of_their_mean_size": 29.2}, "r²SCAN-D4 against ωB97M-V": {"on_each_member's_sign": {"agree": 2, "disagree": 0}, "on_each_pair's_order": {"agree": 1, "disagree": 0}, "mean_difference": -0.045, "mean_absolute_difference_as_percent_of_the_mean_size": 1.1, "mean_absolute_difference_in_changes_between_members_as_percent_of_their_mean_size": 54.2}, "B2GP-PLYP-D3(BJ) against ωB97M-V": {"on_each_member's_sign": {"agree": 2, "disagree": 0}, "on_each_pair's_order": {"agree": 1, "disagree": 0}, "mean_difference": -0.09, "mean_absolute_difference_as_percent_of_the_mean_size": 1.5, "mean_absolute_difference_in_changes_between_members_as_percent_of_their_mean_size": 58.3}}}, {"quantity": "the peak of the total cross section for ionisation by electrons, in Å²", "methods_and_checks": ["The binary-encounter-Bethe (BEB) model, on PySCF's Hartree–Fock orbitals with its threshold moved to DFT's ionisation energy, or on G₀W₀'s levels from ωB97X-D3(BJ). Both have core potentials beyond Ne. On 1 measured peak cross section of a transition metal's compound, BEB on Hartree–Fock's levels is off by 0.30 Å² (2.0%), but that is too few to judge."], "members": [{"member": "TiCp2", "BEB on Hartree–Fock's levels": 25.7, "BEB on G₀W₀'s levels": 29.2}, {"member": "TiCp(OH)", "BEB on Hartree–Fock's levels": 16.3, "BEB on G₀W₀'s levels": 18.7}], "agreement": {"BEB on G₀W₀'s levels against BEB on Hartree–Fock's levels": {"on_each_member's_sign": {"agree": 2, "disagree": 0}, "on_each_pair's_order": {"agree": 1, "disagree": 0}, "mean_difference": 2.95, "mean_absolute_difference_as_percent_of_the_mean_size": 14.0, "mean_absolute_difference_in_changes_between_members_as_percent_of_their_mean_size": 11.7}}}, {"quantity": "the mean static electronic polarisability, in Å³", "methods_and_checks": ["ωB97M-V without its VV10 term, in PySCF, with all electrons in x2c-TZVPPall and diffuse functions. The polarisability is the electronic part alone, from the dipole in small static fields. The check that follows covers only the members that are marked as within it. On 16 measured polarisabilities (of hydrides, halides, three metallocenes and OsO4), ωB97M-V is off by a mean of 0.31 Å³ (3.6%), which passes the limit of 6% that was set beforehand, as do its trends."], "members": [{"member": "TiCp2", "ωB97M-V": 19.5}, {"member": "TiCp(OH)", "ωB97M-V": 13.7}]}]}